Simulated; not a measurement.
{"formula": "(ClF2)(AsF6)", "space_group": "C2/c", "property": "spin–orbit splittings at the band edges", "method": {"name": "r²SCAN with spin–orbit coupling", "program": "dft", "known_error": "In our tests on 11 semiconductors with no atom heavier than tellurium, r²SCAN's split-off energies were typically 5% under the measured ones (in Carrier and Wei, arXiv:cond-mat/0403409), while its gaps are usually too narrow, and its spin splittings have had only one test against measurement (Sakano et al., arXiv:1205.3005)."}, "notes": ["The bands, and so the gap, were made self-consistent with spin–orbit coupling, with no atom moved.", "The crystal has an inversion, which with time reversal keeps every level twofold, so no band's spins are split.", "Coordinates of k are in the reciprocal axes of the conventional cell.", "The remaining notes are on the crystal's structure and ground state.", "In a crystal of molecules, the gap in r²SCAN+rVV10 was typically 35 to 45% narrower than by G₀W₀ in our tests."], "structure": {"cell": {"a": 8.063, "b": 7.701, "c": 9.719, "beta": 113.72}, "sites": [["As", "4a", 0, 0, 0], ["Cl", "4e", 0, 0.3474, 0.25], ["F", "8f", 0.0783, 0.1616, 0.6325], ["F", "8f", 0.071, 0.4858, 0.1658], ["F", "8f", 0.1178, 0.1573, 0.1398], ["F", "8f", 0.19, 0.025, 0.4618]], "relaxed_in": "r²SCAN+rVV10", "starting_structure": "a calculated one from the Materials Project"}, "values": {"r²SCAN_gap_without_the_coupling_eV": 4.08, "r²SCAN_gap_with_the_coupling_eV": 4.08, "valence_top_at": "near k = (0, 0.33, 0)", "conduction_bottom_at": "near k = (0.5, 0, 0.25)", "valence_spin_splitting_meV": 0, "valence_spin_splitting_coefficient_α_eV_Å": 0, "conduction_spin_splitting_meV": 0, "conduction_spin_splitting_coefficient_α_eV_Å": 0}, "ground_state": {"method": "r²SCAN+rVV10", "program": "dft", "energy_above_hull_meV_per_atom": 0, "magnetic_order": "none"}, "notes_on_the_results": {"notes": ["Without the coupling, neither edge is a threefold level that lies clear of the other bands, so no split-off energy is given."]}, "run_times": {"this_property": ["r²SCAN single point (20 atoms, 36 k-points): 10 s on 4 vCPUs (AMD EPYC).", "r²SCAN single point (20 atoms, 144 k-points): 8 s on 16 vCPUs (AMD EPYC).", "r²SCAN single point with band energies, 2 runs (20 atoms, 36 k-points): 7 s (bands at 36 k-points) and 11 s (bands at 106 k-points) on 16 vCPUs (AMD EPYC).", "r²SCAN single point with band energies (20 atoms, 36 k-points, bands at 15 k-points): 13 s on 4 vCPUs (AMD EPYC).", "r²SCAN+SOC single point with band energies (20 atoms, 36 k-points, with a search for the band edges over many further k-points): 17 s on 16 vCPUs (AMD EPYC).", "Together these used 13 vCPU-minutes."]}}